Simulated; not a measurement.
{"formula": "Mg4Sb2O9", "space_group": "P-1", "property": "electric field gradients and quadrupole couplings", "method": {"name": "r²SCAN", "program": "dft", "known_error": "In our tests on 74 crystals, 83 quadrupole couplings of various elements lay typically 10% from the measured ones, and within 25% four times in five, though small ones can be far off."}, "notes": ["The gradients are for atoms at rest. Vzz is the tensor's principal value of largest size. A coupling is the size of eQVzz/h, for the isotope's tabulated quadrupole moment Q (Stone, IAEA, INDC(NDS)-0833, 2021). A site's number counts its element's sites in the structure's order.", "Spin–orbit coupling is left out, which can move the gradients at and beside Sb. In our tests it moved some heavy elements' by next to nothing, and Bi's in Bi₂Se₃ by over half.", "The remaining notes are on the crystal's structure and ground state.", "The gap in r²SCAN is typically 20 to 30% too narrow, by our tests."], "caution": "Some of these results are doubtful; see the notes after them.", "structure": {"cell": {"a": 5.179, "b": 5.568, "c": 11.711, "alpha": 98.15, "beta": 102.75, "gamma": 90.71}, "sites": [["Mg", "2i", 0.0365, 0.3438, 0.0966], ["Mg", "2i", 0.1178, 0.8306, 0.2298], ["Mg", "2i", 0.2753, 0.0156, 0.5792], ["Mg", "2i", 0.3863, 0.6708, 0.7673], ["Sb", "2i", 0.2143, 0.5306, 0.4267], ["Sb", "2i", 0.4427, 0.1502, 0.8937], ["O", "2i", 0.0749, 0.8485, 0.4037], ["O", "2i", 0.127, 0.9188, 0.8345], ["O", "2i", 0.139, 0.6353, 0.596], ["O", "2i", 0.2089, 0.6817, 0.0672], ["O", "2i", 0.2241, 0.4059, 0.8336], ["O", "2i", 0.2813, 0.477, 0.272], ["O", "2i", 0.3778, 0.1728, 0.058], ["O", "2i", 0.4362, 0.2712, 0.4974], ["O", "2i", 0.4843, 0.9827, 0.2634]], "relaxed_in": "r²SCAN", "starting_structure": "a calculated one from the Materials Project"}, "values": {"sites": {"Mg1": {"Vzz_1e21_V_per_m2": 0.66, "asymmetry": 0.56, "isotope": "25Mg", "quadrupole_coupling_size_MHz": 3.2, "highest_NQR_line_MHz": 0.909}, "Mg2": {"Vzz_1e21_V_per_m2": -0.95, "asymmetry": 0.41, "isotope": "25Mg", "quadrupole_coupling_size_MHz": 4.55, "highest_NQR_line_MHz": 1.32}, "Mg3": {"Vzz_1e21_V_per_m2": -2.08, "asymmetry": 0.47, "isotope": "25Mg", "quadrupole_coupling_size_MHz": 9.99, "highest_NQR_line_MHz": 2.88}, "Mg4": {"Vzz_1e21_V_per_m2": 1.46, "asymmetry": 0.43, "isotope": "25Mg", "quadrupole_coupling_size_MHz": 7.03, "highest_NQR_line_MHz": 2.04}, "Sb1": {"Vzz_1e21_V_per_m2": 8.17, "asymmetry": 0.28, "Vzz_axis": "towards a neighbouring O", "isotope": "121Sb", "quadrupole_coupling_size_MHz": 107, "highest_NQR_line_MHz": 31.7}, "Sb2": {"Vzz_1e21_V_per_m2": -7.13, "asymmetry": 0.28, "Vzz_axis": "towards a neighbouring O", "isotope": "121Sb", "quadrupole_coupling_size_MHz": 93.6, "highest_NQR_line_MHz": 27.7}, "O1": {"Vzz_1e21_V_per_m2": 8.43, "asymmetry": 0.16, "isotope": "17O", "quadrupole_coupling_size_MHz": 5.22, "highest_NQR_line_MHz": 1.56}, "O2": {"Vzz_1e21_V_per_m2": 7.92, "asymmetry": 0.3, "isotope": "17O", "quadrupole_coupling_size_MHz": 4.9, "highest_NQR_line_MHz": 1.45}, "O3": {"Vzz_1e21_V_per_m2": -8.15, "asymmetry": 0.84, "isotope": "17O", "quadrupole_coupling_size_MHz": 5.04, "highest_NQR_line_MHz": 1.37}, "O4": {"Vzz_1e21_V_per_m2": 10.3, "asymmetry": 0.14, "isotope": "17O", "quadrupole_coupling_size_MHz": 6.35, "highest_NQR_line_MHz": 1.9}, "O5": {"Vzz_1e21_V_per_m2": 9.21, "asymmetry": 0.23, "isotope": "17O", "quadrupole_coupling_size_MHz": 5.7, "highest_NQR_line_MHz": 1.69}, "O6": {"Vzz_1e21_V_per_m2": 10.8, "asymmetry": 0.16, "isotope": "17O", "quadrupole_coupling_size_MHz": 6.71, "highest_NQR_line_MHz": 2.0}, "O7": {"Vzz_1e21_V_per_m2": -8.52, "asymmetry": 0.65, "isotope": "17O", "quadrupole_coupling_size_MHz": 5.28, "highest_NQR_line_MHz": 1.48}, "O8": {"Vzz_1e21_V_per_m2": -8.07, "asymmetry": 0.78, "isotope": "17O", "quadrupole_coupling_size_MHz": 4.99, "highest_NQR_line_MHz": 1.37}, "O9": {"Vzz_1e21_V_per_m2": 7.25, "asymmetry": 0.05, "isotope": "17O", "quadrupole_coupling_size_MHz": 4.49, "highest_NQR_line_MHz": 1.35}}}, "ground_state": {"method": "r²SCAN", "program": "dft", "energy_above_hull_meV_per_atom": 15, "magnetic_order": "none"}, "notes_on_the_results": {"notes": ["By Löwdin's projections, Sb1's p orbital along the axis of Vzz holds 0.60 electrons, and the two across it 0.61 each on average; Sb2's p orbital along the axis of Vzz holds 0.62 electrons, and the two across it 0.61 each on average. These counts move charge from anions to cations, so they compare only between sites with like neighbours, and to about 0.03 electron. In our tests an imbalance of under 0.2 electron followed the gradient poorly.", "Where the asymmetry is near 1, Vzz's sign and axis say little.", "The remaining notes are on the crystal's structure and ground state.", "The crystal lies 15 meV per atom above another structure of this formula, one from Alexandria in space group P-3c1."]}, "run_times": {"this_property": ["r²SCAN single point with electric field gradients (30 atoms, 140 k-points): 18 s on 16 vCPUs (AMD EPYC).", "r²SCAN single point (30 atoms, 140 k-points): 33 s on 16 vCPUs (AMD EPYC).", "Together these used 14 vCPU-minutes."]}}